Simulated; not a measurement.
{"formula": "Zn2Si2AsP3", "space_group": "C2", "property": "point defect", "of": {"defect": "P vacancy", "site": ["P", "2b", 0, 0.7427, 0.5]}, "method": {"name": "r²SCAN supercell at one k-point, searched from several starting structures in PBEsol, corrected for its size, and set against HSE06's band edges", "program": "VASP 6.6.1, with our DFT code for the band edges and the permittivity, and pydefect 0.10.1 for the correction", "known_error": "Seven anion vacancies' levels were 0.6 eV from measured ones on average; formation energies were 0.5 eV off for Schottky and Frenkel pairs, nearly all in halides, and a like calculation of neutral oxygen vacancies was 0.8 eV off."}, "notes": ["The remaining notes are on the crystal's structure and ground state.", "The gap in r²SCAN is typically 20 to 30% too narrow, by our tests."], "caution": "Some of these results are doubtful; see the notes after them.", "structure": {"cell": {"a": 11.867, "b": 5.424, "c": 5.443, "beta": 116.99}, "sites": [["Zn", "4c", 0.1287, 0, 0.8704], ["Si", "4c", 0.1269, 0.5136, 0.3824], ["As", "2a", 0, 0.2698, 0], ["P", "2b", 0, 0.7427, 0.5], ["P", "4c", 0.2499, 0.7595, 0.268]], "relaxed_in": "r²SCAN", "starting_structure": "a calculated one from the Materials Project"}, "values": {"host_band_gap_eV": 1.9, "stable_charges": [1, 0, -1], "transition_levels": [{"charges": "+1/0", "above_valence_band_eV": 0.91, "below_conduction_band_eV": 0.99}, {"charges": "0/-1", "above_valence_band_eV": 1.05, "below_conduction_band_eV": 0.85}], "formation_energy_with_fermi_level_at_valence_band_top_eV": {"+3": 1.88, "+2": 1.74, "+1": 1.56, "0": 2.47, "-1": 3.52, "-2": 5.68, "-3": 8.08}, "formation_energy_with_fermi_level_in_mid_gap_eV": 2.47, "growth_for_these_energies": {"favours_the_defect": "most", "chemical_potentials_from_elements_at_0_K_eV": {"P": -0.81}, "in_equilibrium_with": ["elemental Si", "elemental Zn", "solid ZnSiAs₂ from the Materials Project"]}, "opposite_growth": {"chemical_potentials_from_elements_at_0_K_eV": {"P": -0.25}, "in_equilibrium_with": ["elemental As", "solid ZnSiP₂ from the Materials Project"], "adds_to_formation_energy_eV": 0.56}, "unpaired_electrons": {"+1": 0, "0": 1, "-1": 0}, "capture_of_a_carrier": {"charge_before": 1, "captures": "electron", "zero_phonon_line_eV": 0.99, "relaxation_energy_eV": 0.19, "mean_phonon_energy_meV": 34, "huang_rhys_factor": null, "classical_barrier_to_nonradiative_capture_eV": 0.84, "emission_peak_if_radiative_eV": 0.8, "emission_width_at_300_K_eV": 0.25}}, "ground_state": {"method": "r²SCAN", "program": "our DFT code", "energy_above_hull_meV_per_atom": 4, "magnetic_order": "none"}, "notes_on_the_results": {"notes": ["Charges from +3 to −3 were calculated, in a supercell of 48 atoms whose images lie 10.1 Å apart. There, at one k-point, VASP relaxed 20 defect structures with PBEsol, and then, with r²SCAN, the best at each charge that the defect held. A relaxation stops, often at its first step in the second functional, once it is predicted to gain under 4 meV more in the first or 8 meV in the second, and that gain is counted. One that runs out of steps may have up to 50 meV left. The size correction (after Kumagai and Oba) uses a static permittivity of 11.5 to 11.6 by axis. Of two sites it is on the one that is lowest at a charge of +3, by 0.06 eV in PBEsol. Its other charges were started only there, and on another site its levels may differ.", "Aligned by the mean electrostatic potential, HSE06's valence-band top lies 0.30 eV below r²SCAN's, and its conduction-band bottom 0.10 eV above r²SCAN's, whose gap is 1.50 eV with the supercell's settings. Unless it is said below, a deep level stays put while those edges move, so its depth changes by that edge's shift.", "At a charge of +1, its 2 nearest Si (at first 2.26 Å away) move about 0.15 Å inwards, and its 2 nearest Zn (at first 2.36 Å away) move about 0.3 Å outwards. At a charge of 0, with one unpaired electron and 46% of the atoms' spin on two Si, its 2 nearest Si (at first 2.26 Å away) move about 0.2 Å inwards, and its 2 nearest Zn (at first 2.36 Å away) move about 0.1 Å outwards. At a charge of −1, its 2 nearest Si (at first 2.26 Å away) move about 0.2 Å inwards, and its 2 nearest Zn (at first 2.36 Å away) move about 0.5 Å inwards.", "At a charge of +3 it or the atoms near it can rearrange, but the best such structure that was found misses being stable by 0.32 eV where it comes nearest: its 2 nearest Si (at first 2.26 Å away) move about 0.5 Å outwards, and its 2 nearest Zn (at first 2.36 Å away) move about 0.4 Å outwards.", "These energies put the crystal 4 meV per atom above its competing phases, which is within the functional's error, so the chemical potentials are those at which those phases coexist.", "At a charge of +1 the defect can capture an electron from the conduction-band bottom, which frees 0.99 eV. The atoms then move, by 3.6 amu^½ Å in mass-weighted distance, and give 0.19 eV to phonons, so the emission peaks at 0.80 eV. Of that relaxation, 0.02 eV is the correction for the cell's size, mostly for the ions' polarisation beyond it. The motion and its forces are only those within the cell. By the forces that set off that motion, the phonons' mean energy is 34 meV, and so the Huang–Rhys factor is 5.6. That makes the band 0.19 eV wide at half its height in the cold, and 0.25 eV at 300 K. The two states' parabolas cross 0.84 eV up, which is the classical barrier to capture without light. Any error in HSE06's gap passes into these energies. Stiff modes rule the phonons' mean energy, and far softer ones the atoms' motion, so that Huang–Rhys factor can't be trusted. In our tests in GaN, this method's emission peaks were 0.15 to 0.9 eV too low.", "The size correction reaches 1.9 eV, so the energy at a charge of −3 is less sure. The charge 0 is stable by only 0.07 eV, which is within this method's error, so it may not be stable at all."]}, "run_times": {"this_property": ["Our DFT code, r²SCAN single point (8 atoms, 60 k-points): 5 s on 4 vCPUs (Intel Xeon).", "Our DFT code, HSE06 single point with band energies (8 atoms, 5×5×5 k-mesh, bands at 3 k-points): 59 s on 16 vCPUs (Intel Xeon).", "Our DFT code, r²SCAN single point with band energies (8 atoms, 128 k-points, bands at 4 k-points): 8 s on 4 vCPUs (Intel Xeon).", "Our DFT code, r²SCAN DFPT Γ-point phonons, permittivity and Born charges with their ground state (8 atoms, 128 k-points, 320-point k-mesh for the field's response in a reduced basis): 3.0 min on 16 vCPUs (Intel Xeon).", "pydefect, finite-size charge corrections, 24 runs: 2 to 3 s each on 4 vCPUs (AMD EPYC), summing to 58 s.", "Its runs, timed or not, include those on the perfect crystal, and any on an element, but not those behind its hull of competing phases."]}}